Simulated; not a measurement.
{"formula": "CuSbS2", "space_group": "Pnma", "property": "the optical frequencies, with the atoms that move in each", "method": {"name": "lattice dynamics at Γ, starting from the crystal as relaxed in LDA", "program": "our DFT code", "run_in": "LDA", "as_run": ["Our DFT code calculated the vibrations at Γ by perturbation theory in LDA, for the relaxed crystal."], "in_general": "The harmonic frequencies at the zone centre of the primitive cell are calculated in the ground state's own method and magnetic order, for a metal or an insulator. They leave out the longitudinal shift, anharmonicity and the rest of the zone, so they can't show that a crystal is stable. Against 15 or more crystals' measurements, r²SCAN's and HSE06's highest frequency was typically 2 or 3% off, more if soft. Our DFT code gives the force constants, or VASP the forces on displaced atoms, from which our own scripts take them. The scripts impose the crystal's symmetry and the acoustic sum rule, and find the modes."}, "notes": ["Our DFT code calculated the vibrations at Γ by perturbation theory in LDA, for the relaxed crystal."], "structure": {"cell": {"a": 5.96, "b": 3.729, "c": 14.015}, "sites": [["Cu", "4c", 0.2443, 0.25, 0.1722], ["Sb", "4c", 0.2792, 0.25, 0.9407], ["S", "4c", 0.1185, 0.25, 0.3219], ["S", "4c", 0.3758, 0.25, 0.597]], "relaxed_in": "LDA", "starting_structure": "a measured one from the Crystallography Open Database"}, "values": {"lowest_optical_vibration_at_Γ_in_cm⁻¹": 32, "highest_vibration_at_Γ_without_the_longitudinal_shift_in_cm⁻¹": 354}, "notes_on_the_results": {"notes": ["Optical vibrations at Γ in cm⁻¹, each with the element that has the largest share of its kinetic energy: 32 (81% Sb), 39 (84% Sb), 44 (89% Sb), 47 (65% Sb), 55 (48% Cu), 63 (45% Cu), 68 (72% Cu), 68 (77% Cu), 69 (68% Sb), 72 (54% Sb), 75 (76% Cu), 85 (43% Sb), 95 (50% Cu), 110 (61% Sb), 114 (71% Sb), 137 (58% Cu), 138 (66% Cu), 140 (70% Cu), 155 (39% Cu), 157 (76% Cu), 160 (60% Cu), 182 (63% S), 183 (93% S), 184 (79% S), 195 (76% S), 211 (77% S), 214 (88% S), 216 (88% S), 234 (90% S), 265 (78% S), 269 (74% S), 271 (83% S), 273 (77% S), 281 (80% S), 282 (80% S), 291 (83% S), 298 (82% S), 319 (88% S), 321 (88% S), 323 (87% S), 327 (91% S), 334 (90% S), 337 (94% S), 347 (90% S), 354 (88% S). In a polar crystal these are the transverse frequencies.", "Each element's frequency in cm⁻¹, if one of its atoms moved in every primitive cell, all in step, with the other atoms held, as a root mean square over sites and directions: Cu 151, Sb 125 and S 258. That leaves out the forces between an atom and its own copies, the nearest 3.7 Å away, so an atom that moved alone could be far faster. The root mean square of all the frequencies at Γ, with the three acoustic ones as zero, is 207 cm⁻¹."]}, "run_times": {"this_calculation": ["Our DFT code, LDA DFPT Γ-point phonons with their ground state, 2 runs (16 atoms): 2.1 min (80 k-points) and 4.9 min (294 k-points) on 16 vCPUs (AMD EPYC)."]}}